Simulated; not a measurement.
{"formula": "CaRhAs2", "space_group": "Pnma", "property": "orbital make-up of the electronic states", "method": {"name": "r²SCAN, with Löwdin's projections of the states", "program": "our DFT code", "known_error": "In our tests on 61 crystals, our DFT code and VASP agreed within 0.05 eV on a centre and 1 point on a share nine times in ten, but another choice of orbitals often changes a share by 10 to 60% of itself, and typically moves a centre by 0.1 eV, or by 0.3 for an early metal's d and 0.7 for a metal's p."}, "notes": ["Our DFT code projects the states on free atoms' orbitals, made orthogonal by Löwdin's method, and our own script averages over energy, so counts and shares are approximate.", "A shell's centre is the mean energy of the middle 80% of its filled states, over all its element's atoms, and its marks are the means around their 10% and 90% points. Its count includes its share of the bonds, so a formally empty shell has one too.", "Energies are from the Fermi level, and states are counted down to −12 eV, or −17 for As 4s and As 4p. A shell may have gaps between its marks, so its centre is a mean and needn't be a level. Weight in a distant band can pull a mark far out, and the centre too.", "Densities of states are of both spins, and are converged to about 5%, except beside narrow peaks and in dips. Those at the Fermi level are averaged over about 0.1 eV, so beside a steep edge they take in its tail.", "The rest of the states lies in shells that aren't named, such as most elements' outer s, or in no orbital, as between the atoms. Most metals' empty p shells aren't projected on, so their neighbours' counts and shares take in part of that weight.", "The empty d shell of Ca is projected on for the shares, and not for the counts.", "The d shell of Ca is wide enough to take in part of the neighbours' states, so its weight at the Fermi level can be too high."], "values": {"filled_shells": {"Rh 4d": {"electrons_per_atom": 8.2, "centre_eV": -3.46, "lower_mark_eV": -5.6, "upper_mark_eV": -1.7}, "As 4s": {"electrons_per_atom": 1.7, "centre_eV": -11.5, "lower_mark_eV": -13.1, "upper_mark_eV": -5.9}, "As 4p": {"electrons_per_atom": 3.8, "centre_eV": -3.71, "lower_mark_eV": -6.4, "upper_mark_eV": -1.2}}, "states_at_the_fermi_level_per_eV_per_atom": 0.45, "mean_states_per_eV_per_atom_in_ranges_from_the_fermi_level": {"−1.5 to 0 eV": 0.31, "−0.3 to 0 eV": 0.31, "0 to 0.3 eV": 0.62, "0 to 1.5 eV": 0.56}, "shares_at_the_fermi_level_percent": {"Rh 4d": 46, "As 4p": 32, "Ca 3d": 15, "As 4s": 1, "the rest": 6}, "states_at_the_fermi_level_per_eV_per_atom_of_its_element": {"Ca 3d": 0.27, "Rh 4d": 0.82, "As 4s": 0.011, "As 4p": 0.29}}, "structure": {"cell": {"a": 20.088, "b": 3.965, "c": 4.071}, "sites": [["Ca", "4c", 0.115, 0.25, 0.2111], ["Rh", "4c", 0.2509, 0.25, 0.7145], ["As", "4c", 0.0039, 0.25, 0.6966], ["As", "4c", 0.3202, 0.25, 0.214]], "relaxed_in": "r²SCAN", "starting_structure": "a calculated one from the Alexandria database"}, "ground_state": {"method": "r²SCAN", "program": "our DFT code", "energy_above_hull_meV_per_atom": 52, "magnetic_order": "none"}, "notes_on_the_results": {"notes": ["Within 1.5 eV of the Fermi level the density of states, per eV and atom and averaged over about 0.1 eV, is highest (0.75) at +0.35 eV. It stays above half of that from −0.08 to +1.28 eV. Within 1.5 eV of the Fermi level it is lowest (0.24) at −0.60 eV."]}, "run_times": {"this_property": ["Our DFT code, r²SCAN single point with density of states, 2 runs (16 atoms, 243 k-points, 1,088-point k-mesh for the density of states): 58 s each on 16 vCPUs (AMD EPYC).", "Of these, the runs added for the analysis of the shells (methods run: r²SCAN) used 15 vCPU-minutes.", "Of these, the runs added for the analysis of the Fermi level (methods run: r²SCAN) used 15 vCPU-minutes.", "A calculation may also rest on runs that weren't added for it."]}}